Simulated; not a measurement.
{"formula": "BaGe6", "space_group": "Cmcm", "property": "Bader charges", "method": {"name": "r²SCAN, with Bader's analysis of the density", "program": "our DFT code", "known_error": "In our tests on over 100 crystals, our DFT code's and VASP's mean charges of an element differed by 0.01 e in the median, and by about 0.3 e at most, in perchlorates, where our DFT code's match a calculation with all the electrons."}, "notes": ["Sites are numbered by element in the order of the structure's list, and are given only where an element's atoms differ by 0.05 e or more.", "A Bader charge is not an oxidation state: in a salt it's usually smaller, and in an alloy it also counts how the atoms share the space.", "Our own script averages the atoms' charges, and gives any maximum of the density on a bond between two like atoms of a non-metal or metalloid to those atoms.", "Electrons between the atoms, as in an electride, count as an atom's unless the density has a maximum there."], "values": {"mean_charges_e": {"Ba": 1.31, "Ge": -0.22}, "charges_of_unlike_sites_e": {"Ge1": -0.28, "Ge2": -0.2, "Ge3": -0.18}, "mean_basin_volumes_Å3": {"Ba": 26.6, "Ge": 22.5}}, "structure": {"cell": {"a": 4.766, "b": 10.827, "c": 12.526}, "sites": [["Ba", "4c", 0, 0.2281, 0.25], ["Ge", "8f", 0, 0.0564, 0.6474], ["Ge", "8f", 0, 0.2515, 0.5374], ["Ge", "8f", 0, 0.4762, 0.5987]], "relaxed_in": "r²SCAN", "starting_structure": "a measured one from the Crystallography Open Database"}, "ground_state": {"method": "r²SCAN", "program": "our DFT code", "energy_above_hull_meV_per_atom": 91, "magnetic_order": "none"}, "run_times": {"this_property": ["Our DFT code, r²SCAN single point with Bader charges (14 atoms, 324 k-points): 18 s on 16 vCPUs (AMD EPYC)."]}}